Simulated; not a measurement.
{"formula": "Cu2AlSe2S", "space_group": "Cc", "property": "plasma frequency and Fermi velocity", "method": {"name": "r²SCAN", "program": "The DFT code and BoltzTraP2 26.3.1", "known_error": "In our tests on 28 metals, its plasma frequencies missed the measured ones by 13% in the median and were mostly too high, most of all in the magnets Fe and FeSn, at 1.7 and 2.6 times the measured."}, "notes": ["BoltzTraP2 interpolated the bands from 249 irreducible k-points. The sums over the Fermi surface are at 300 K, without spin–orbit coupling. The plasma frequency is Drude's, unscreened. All electrons are taken to have one mean free path λ, which isn't calculated. Correlations that make electrons heavier are left out."], "structure": {"cell": {"a": 6.673, "b": 11.565, "c": 6.614, "beta": 108.83}, "sites": [["Cu", "4a", 0, 0.091, 0], ["Cu", "4a", 0.0324, 0.2493, 0.4837], ["Al", "4a", 0.0195, 0.4101, 0.0085], ["Se", "4a", 0.389, 0.0853, 0.1226], ["Se", "4a", 0.3967, 0.4146, 0.1218], ["S", "4a", 0.3915, 0.2482, 0.6235]], "relaxed_in": "r²SCAN", "starting_structure": "a calculated one from the Open Quantum Materials Database"}, "values": {"plasma_frequency_eV": 2.48, "rms_fermi_velocity_1e5_m_per_s": 3.03, "resistivity_times_mean_free_path_1e-16_ohm_m2": 25.7, "lowest_plasma_frequency_eV": 2.2, "highest_plasma_frequency_eV": 2.93, "resistivity_times_mean_free_path_along_best_axis_1e-16_ohm_m2": 18.3, "resistivity_times_mean_free_path_along_worst_axis_1e-16_ohm_m2": 32.6}, "ground_state": {"method": "r²SCAN", "program": "dft", "energy_above_hull_meV_per_atom": 18, "magnetic_order": "none"}, "notes_on_the_results": {"notes": ["The plasma frequency is 2.93 eV at 2° from c, 2.23 at 2° from the normal to the bc plane and 2.20 along b, with a root mean square of 2.48. On their own k-mesh, these sums have 0.51 states per eV and atom at the Fermi level.", "The resistivity times λ is 18.3 × 10⁻¹⁶ Ω m² at 2° from c, 31.8 at 2° from the normal to the bc plane and 32.6 along b, with a harmonic mean of 25.7."]}, "run_times": {"this_property": ["r²SCAN single point with band energies, 3 runs (12 atoms, 192 k-points): from 19 s (bands at 94 k-points) to 43 s (bands at 320 k-points) on 16 vCPUs (AMD EPYC), summing to 92 s.", "BoltzTraP2, band interpolation and Boltzmann transport, 2 runs (12 atoms, 5 bands): 2 s (94 irreducible k-points) and 3 s (249 irreducible k-points) on 4 vCPUs (AMD EPYC).", "Together these used 25 vCPU-minutes."]}}